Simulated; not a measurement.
{"series": "Core levels after adsorption of AlMe2Cl on the close-packed faces of bare metals", "what_changes": "the metal", "about": "These values are gathered from the members' own records, and the series may have further members that aren't given here. A pair of members is compared in the methods that have both. The methods disagree on it if two put it in opposite orders, each by more than any stated margin, and it's otherwise too close to tell if one is within that margin. Signs are counted likewise. A percentage is null where the mean size is within the margin. Agreement between methods doesn't show that they're right.", "quantities": [{"quantity": "Al 2p3/2 binding energy from the Fermi level, in eV", "methods_and_checks": ["Plane-wave PAW DFT in VASP 6.6.1, as the difference of total energies with and without a core hole, corrected on a surface for the hole's periodic images. Each functional takes the same structure, which r²SCAN+rVV10 in our DFT code relaxed, mostly from a learned potential's proposal. Each element's binding energies are tied to one measured line, so the functionals' agreement on their size shows little, and it's their changes between members that test them. The runs have a frozen core, and on our test molecules r²SCAN's 2p shifts of Al, Si, P and S were on average 6 to 7% larger than all-electron PySCF's, by up to 0.6 eV, and some metals' were off by as large a share or more. A small shift whose initial- and final-state parts nearly cancel can be off by a larger one. A member with unlike atoms of an element gives the sort that its note names. Unless the quantity names an element, that atom can be of another element from one member to the next, as the one that binds comes first. Outside metals each face has its own zero, its vacuum level, so a change of binding energy between faces includes that of their potentials, and spectra wouldn't show it as it stands. Members can differ in their site and coverage, and their own records have the known errors."], "members": [{"member": "bare Al(111)", "note": "2p3/2 of Al in AlMe2Cl, bonded to 2 C and Cl; its sort is unchecked against measurements", "r²SCAN": 72.94, "RPBE": 72.94, "PBEsol": 72.92}, {"member": "bare Co(0001)", "note": "2p3/2 of Al in AlMe2Cl, bonded to C and Cl, and to 3 Co of the surface; its own record has a doubt; its sort is unchecked against measurements", "r²SCAN": 73.16, "RPBE": 73.14, "PBEsol": 73.08}, {"member": "bare Cu(111)", "note": "2p3/2 of Al in AlMe2Cl, bonded to 2 C and Cl, and to 3 Cu of the surface; its sort is unchecked against measurements", "r²SCAN": 72.56, "RPBE": 72.61, "PBEsol": 72.54}, {"member": "bare Mo(110)", "note": "2p3/2 of Al in AlMe2Cl, bonded to 2 C and Cl, and to 3 Mo of the surface; its sort is unchecked against measurements", "r²SCAN": 72.8, "RPBE": 72.81, "PBEsol": 72.75}, {"member": "bare Ru(0001)", "note": "2p3/2 of Al in AlMe2Cl, bonded to 2 C and Cl, and to 3 Ru of the surface; its sort is unchecked against measurements", "r²SCAN": 72.9, "RPBE": 72.88, "PBEsol": 72.81}, {"member": "bare Rh(111)", "note": "2p3/2 of Al in AlMe2Cl, bonded to Cl and 2 C, and to 3 Rh of the surface; its sort is unchecked against measurements", "r²SCAN": 73.42, "RPBE": 73.38, "PBEsol": 73.28}, {"member": "bare Ir(111)", "note": "2p3/2 of Al in AlMe2Cl, bonded to 2 C and Cl, and to 3 Ir of the surface; its own record has a doubt; its sort is unchecked against measurements", "r²SCAN": 72.93, "RPBE": 72.94, "PBEsol": 72.87}], "agreement": {"margin": 0.1, "all methods": {"on_each_member's_sign": {"agree": 7, "disagree": 0}, "on_each_pair's_order": {"agree": 17, "disagree": 0, "too_close_to_tell": 4}}, "RPBE against r²SCAN": {"on_each_member's_sign": {"agree": 7, "disagree": 0}, "on_each_pair's_order": {"agree": 17, "disagree": 0, "too_close_to_tell": 4}, "mean_difference": -0.00143, "mean_absolute_difference_as_percent_of_the_mean_size": 0.0, "mean_absolute_difference_in_changes_between_members_as_percent_of_their_mean_size": 10.8}, "PBEsol against r²SCAN": {"on_each_member's_sign": {"agree": 7, "disagree": 0}, "on_each_pair's_order": {"agree": 17, "disagree": 0, "too_close_to_tell": 4}, "mean_difference": -0.0657, "mean_absolute_difference_as_percent_of_the_mean_size": 0.1, "mean_absolute_difference_in_changes_between_members_as_percent_of_their_mean_size": 15.9}}}, {"quantity": "shift from free AlMe2Cl's Al bonded to 2 C and Cl, in eV", "methods_and_checks": ["Plane-wave PAW DFT in VASP 6.6.1, as the difference of total energies with and without a core hole, corrected on a surface for the hole's periodic images. Each functional takes the same structure, which r²SCAN+rVV10 in our DFT code relaxed, mostly from a learned potential's proposal. Each element's binding energies are tied to one measured line, so the functionals' agreement on their size shows little, and it's their changes between members that test them. The runs have a frozen core, and on our test molecules r²SCAN's 2p shifts of Al, Si, P and S were on average 6 to 7% larger than all-electron PySCF's, by up to 0.6 eV, and some metals' were off by as large a share or more. A small shift whose initial- and final-state parts nearly cancel can be off by a larger one. A member with unlike atoms of an element gives the sort that its note names. Unless the quantity names an element, that atom can be of another element from one member to the next, as the one that binds comes first. Outside metals each face has its own zero, its vacuum level, so a change of binding energy between faces includes that of their potentials, and spectra wouldn't show it as it stands. Members can differ in their site and coverage, and their own records have the known errors."], "members": [{"member": "bare Al(111)", "note": "2p3/2 of Al in AlMe2Cl, bonded to 2 C and Cl; counted from free AlMe2Cl's Al bonded to 2 C and Cl; its sort is unchecked against measurements", "r²SCAN": -3.45, "RPBE": -3.43, "PBEsol": -3.35}, {"member": "bare Co(0001)", "note": "2p3/2 of Al in AlMe2Cl, bonded to C and Cl, and to 3 Co of the surface; counted from free AlMe2Cl's Al bonded to 2 C and Cl; its own record has a doubt; its sort is unchecked against measurements", "r²SCAN": -2.28, "RPBE": -2.41, "PBEsol": -2.18}, {"member": "bare Cu(111)", "note": "2p3/2 of Al in AlMe2Cl, bonded to 2 C and Cl, and to 3 Cu of the surface; counted from free AlMe2Cl's Al bonded to 2 C and Cl; its sort is unchecked against measurements", "r²SCAN": -3.04, "RPBE": -3.12, "PBEsol": -2.9}, {"member": "bare Mo(110)", "note": "2p3/2 of Al in AlMe2Cl, bonded to 2 C and Cl, and to 3 Mo of the surface; counted from free AlMe2Cl's Al bonded to 2 C and Cl; its sort is unchecked against measurements", "r²SCAN": -3.02, "RPBE": -3.08, "PBEsol": -2.88}, {"member": "bare Ru(0001)", "note": "2p3/2 of Al in AlMe2Cl, bonded to 2 C and Cl, and to 3 Ru of the surface; counted from free AlMe2Cl's Al bonded to 2 C and Cl; its sort is unchecked against measurements", "r²SCAN": -2.51, "RPBE": -2.59, "PBEsol": -2.39}, {"member": "bare Rh(111)", "note": "2p3/2 of Al in AlMe2Cl, bonded to Cl and 2 C, and to 3 Rh of the surface; counted from free AlMe2Cl's Al bonded to 2 C and Cl; its sort is unchecked against measurements", "r²SCAN": -1.9, "RPBE": -1.99, "PBEsol": -1.8}, {"member": "bare Ir(111)", "note": "2p3/2 of Al in AlMe2Cl, bonded to 2 C and Cl, and to 3 Ir of the surface; counted from free AlMe2Cl's Al bonded to 2 C and Cl; its own record has a doubt; its sort is unchecked against measurements", "r²SCAN": -1.97, "RPBE": -2.04, "PBEsol": -1.86}], "agreement": {"margin": 0.1, "all methods": {"on_each_member's_sign": {"agree": 7, "disagree": 0}, "on_each_pair's_order": {"agree": 19, "disagree": 0, "too_close_to_tell": 2}}, "RPBE against r²SCAN": {"on_each_member's_sign": {"agree": 7, "disagree": 0}, "on_each_pair's_order": {"agree": 19, "disagree": 0, "too_close_to_tell": 2}, "mean_difference": -0.07, "mean_absolute_difference_as_percent_of_the_mean_size": 2.9, "mean_absolute_difference_in_changes_between_members_as_percent_of_their_mean_size": 6.9}, "PBEsol against r²SCAN": {"on_each_member's_sign": {"agree": 7, "disagree": 0}, "on_each_pair's_order": {"agree": 19, "disagree": 0, "too_close_to_tell": 2}, "mean_difference": 0.116, "mean_absolute_difference_as_percent_of_the_mean_size": 4.5, "mean_absolute_difference_in_changes_between_members_as_percent_of_their_mean_size": 2.9}}}, {"quantity": "Cl 2p3/2 binding energy from the Fermi level, in eV", "methods_and_checks": ["Plane-wave PAW DFT in VASP 6.6.1, as the difference of total energies with and without a core hole, corrected on a surface for the hole's periodic images. Each functional takes the same structure, which r²SCAN+rVV10 in our DFT code relaxed, mostly from a learned potential's proposal. Each element's binding energies are tied to one measured line, so the functionals' agreement on their size shows little, and it's their changes between members that test them. The runs have a frozen core, and on our test molecules r²SCAN's 2p shifts of Al, Si, P and S were on average 6 to 7% larger than all-electron PySCF's, by up to 0.6 eV, and some metals' were off by as large a share or more. A small shift whose initial- and final-state parts nearly cancel can be off by a larger one. A member with unlike atoms of an element gives the sort that its note names. Unless the quantity names an element, that atom can be of another element from one member to the next, as the one that binds comes first. Outside metals each face has its own zero, its vacuum level, so a change of binding energy between faces includes that of their potentials, and spectra wouldn't show it as it stands. Members can differ in their site and coverage, and their own records have the known errors."], "members": [{"member": "bare Al(111)", "note": "2p3/2 of Cl in AlMe2Cl, bonded to Al, and to Al of the surface; its sort is unchecked against measurements", "r²SCAN": 199.25, "RPBE": 199.23, "PBEsol": 199.27}, {"member": "bare Co(0001)", "note": "2p3/2 of Cl in AlMe2Cl, bonded to Al, and to 2 Co of the surface; its own record has a doubt; its sort is unchecked against measurements", "r²SCAN": 198.84, "RPBE": 198.8, "PBEsol": 198.79}, {"member": "bare Cu(111)", "note": "2p3/2 of Cl in AlMe2Cl, bonded to Al, and to Cu of the surface; its sort is unchecked against measurements", "r²SCAN": 198.48, "RPBE": 198.51, "PBEsol": 198.49}, {"member": "bare Mo(110)", "note": "2p3/2 of Cl in AlMe2Cl, bonded to Al, and to Mo of the surface; its sort is unchecked against measurements", "r²SCAN": 199.02, "RPBE": 199.02, "PBEsol": 199.02}, {"member": "bare Ru(0001)", "note": "2p3/2 of Cl in AlMe2Cl, bonded to Al, and to Ru of the surface; its sort is unchecked against measurements", "r²SCAN": 198.98, "RPBE": 198.97, "PBEsol": 198.96}, {"member": "bare Rh(111)", "note": "2p3/2 of Cl in AlMe2Cl, bonded to Al; its sort is unchecked against measurements", "r²SCAN": 198.64, "RPBE": 198.64, "PBEsol": 198.59}, {"member": "bare Ir(111)", "note": "2p3/2 of Cl in AlMe2Cl, bonded to Al, and to Ir of the surface; its own record has a doubt; its sort is unchecked against measurements", "r²SCAN": 198.47, "RPBE": 198.52, "PBEsol": 198.53}], "agreement": {"margin": 0.1, "all methods": {"on_each_member's_sign": {"agree": 7, "disagree": 0}, "on_each_pair's_order": {"agree": 17, "disagree": 0, "too_close_to_tell": 4}}, "RPBE against r²SCAN": {"on_each_member's_sign": {"agree": 7, "disagree": 0}, "on_each_pair's_order": {"agree": 19, "disagree": 0, "too_close_to_tell": 2}, "mean_difference": 0.00143, "mean_absolute_difference_as_percent_of_the_mean_size": 0.0, "mean_absolute_difference_in_changes_between_members_as_percent_of_their_mean_size": 10.1}, "PBEsol against r²SCAN": {"on_each_member's_sign": {"agree": 7, "disagree": 0}, "on_each_pair's_order": {"agree": 17, "disagree": 0, "too_close_to_tell": 4}, "mean_difference": -0.00429, "mean_absolute_difference_as_percent_of_the_mean_size": 0.0, "mean_absolute_difference_in_changes_between_members_as_percent_of_their_mean_size": 13.3}}}, {"quantity": "shift from free AlMe2Cl's Cl bonded to Al, in eV", "methods_and_checks": ["Plane-wave PAW DFT in VASP 6.6.1, as the difference of total energies with and without a core hole, corrected on a surface for the hole's periodic images. Each functional takes the same structure, which r²SCAN+rVV10 in our DFT code relaxed, mostly from a learned potential's proposal. Each element's binding energies are tied to one measured line, so the functionals' agreement on their size shows little, and it's their changes between members that test them. The runs have a frozen core, and on our test molecules r²SCAN's 2p shifts of Al, Si, P and S were on average 6 to 7% larger than all-electron PySCF's, by up to 0.6 eV, and some metals' were off by as large a share or more. A small shift whose initial- and final-state parts nearly cancel can be off by a larger one. A member with unlike atoms of an element gives the sort that its note names. Unless the quantity names an element, that atom can be of another element from one member to the next, as the one that binds comes first. Outside metals each face has its own zero, its vacuum level, so a change of binding energy between faces includes that of their potentials, and spectra wouldn't show it as it stands. Members can differ in their site and coverage, and their own records have the known errors."], "members": [{"member": "bare Al(111)", "note": "2p3/2 of Cl in AlMe2Cl, bonded to Al, and to Al of the surface; counted from free AlMe2Cl's Cl bonded to Al; its sort is unchecked against measurements", "r²SCAN": -2.03, "RPBE": -2.09, "PBEsol": -2.0}, {"member": "bare Co(0001)", "note": "2p3/2 of Cl in AlMe2Cl, bonded to Al, and to 2 Co of the surface; counted from free AlMe2Cl's Cl bonded to Al; its own record has a doubt; its sort is unchecked against measurements", "r²SCAN": -1.5, "RPBE": -1.71, "PBEsol": -1.47}, {"member": "bare Cu(111)", "note": "2p3/2 of Cl in AlMe2Cl, bonded to Al, and to Cu of the surface; counted from free AlMe2Cl's Cl bonded to Al; its sort is unchecked against measurements", "r²SCAN": -2.03, "RPBE": -2.17, "PBEsol": -1.96}, {"member": "bare Mo(110)", "note": "2p3/2 of Cl in AlMe2Cl, bonded to Al, and to Mo of the surface; counted from free AlMe2Cl's Cl bonded to Al; its sort is unchecked against measurements", "r²SCAN": -1.7, "RPBE": -1.82, "PBEsol": -1.61}, {"member": "bare Ru(0001)", "note": "2p3/2 of Cl in AlMe2Cl, bonded to Al, and to Ru of the surface; counted from free AlMe2Cl's Cl bonded to Al; its sort is unchecked against measurements", "r²SCAN": -1.32, "RPBE": -1.45, "PBEsol": -1.23}, {"member": "bare Rh(111)", "note": "2p3/2 of Cl in AlMe2Cl, bonded to Al; counted from free AlMe2Cl's Cl bonded to Al; its sort is unchecked against measurements", "r²SCAN": -1.58, "RPBE": -1.68, "PBEsol": -1.49}, {"member": "bare Ir(111)", "note": "2p3/2 of Cl in AlMe2Cl, bonded to Al, and to Ir of the surface; counted from free AlMe2Cl's Cl bonded to Al; its own record has a doubt; its sort is unchecked against measurements", "r²SCAN": -1.32, "RPBE": -1.41, "PBEsol": -1.2}], "agreement": {"margin": 0.1, "all methods": {"on_each_member's_sign": {"agree": 7, "disagree": 0}, "on_each_pair's_order": {"agree": 18, "disagree": 0, "too_close_to_tell": 3}}, "RPBE against r²SCAN": {"on_each_member's_sign": {"agree": 7, "disagree": 0}, "on_each_pair's_order": {"agree": 18, "disagree": 0, "too_close_to_tell": 3}, "mean_difference": -0.121, "mean_absolute_difference_as_percent_of_the_mean_size": 7.4, "mean_absolute_difference_in_changes_between_members_as_percent_of_their_mean_size": 15.5}, "PBEsol against r²SCAN": {"on_each_member's_sign": {"agree": 7, "disagree": 0}, "on_each_pair's_order": {"agree": 18, "disagree": 0, "too_close_to_tell": 3}, "mean_difference": 0.0743, "mean_absolute_difference_as_percent_of_the_mean_size": 4.5, "mean_absolute_difference_in_changes_between_members_as_percent_of_their_mean_size": 10.9}}}, {"quantity": "C 1s binding energy from the Fermi level, in eV", "methods_and_checks": ["Plane-wave PAW DFT in VASP 6.6.1, as the difference of total energies with and without a core hole, corrected on a surface for the hole's periodic images. Each functional takes the same structure, which r²SCAN+rVV10 in our DFT code relaxed, mostly from a learned potential's proposal. Each element's binding energies are tied to one measured line, so the functionals' agreement on their size shows little, and it's their changes between members that test them. The runs have a frozen core, and on our test molecules r²SCAN's 2p shifts of Al, Si, P and S were on average 6 to 7% larger than all-electron PySCF's, by up to 0.6 eV, and some metals' were off by as large a share or more. A small shift whose initial- and final-state parts nearly cancel can be off by a larger one. A member with unlike atoms of an element gives the sort that its note names. Unless the quantity names an element, that atom can be of another element from one member to the next, as the one that binds comes first. Outside metals each face has its own zero, its vacuum level, so a change of binding energy between faces includes that of their potentials, and spectra wouldn't show it as it stands. Members can differ in their site and coverage, and their own records have the known errors."], "members": [{"member": "bare Al(111)", "note": "1s of C in AlMe2Cl, bonded to 3 H and Al; its sort is unchecked against measurements", "r²SCAN": 283.32, "RPBE": 283.37, "PBEsol": 283.41}, {"member": "bare Co(0001)", "note": "1s of C in AlMe2Cl, bonded to 3 H, and to 2 Co of the surface; its own record has a doubt; its sort is unchecked against measurements", "r²SCAN": 283.97, "RPBE": 284.05, "PBEsol": 284.09}, {"member": "bare Cu(111)", "note": "1s of C in AlMe2Cl, bonded to 3 H and Al; its sort is unchecked against measurements", "r²SCAN": 282.78, "RPBE": 282.88, "PBEsol": 282.85}, {"member": "bare Mo(110)", "note": "1s of C in AlMe2Cl, bonded to 3 H and Al; its sort is unchecked against measurements", "r²SCAN": 283.47, "RPBE": 283.52, "PBEsol": 283.55}, {"member": "bare Ru(0001)", "note": "1s of C in AlMe2Cl, bonded to 3 H and Al, and to Ru of the surface; its sort is unchecked against measurements", "r²SCAN": 283.4, "RPBE": 283.44, "PBEsol": 283.46}, {"member": "bare Rh(111)", "note": "1s of C in AlMe2Cl, bonded to 3 H and Al, and to Rh of the surface; its sort is unchecked against measurements", "r²SCAN": 283.68, "RPBE": 283.71, "PBEsol": 283.72}, {"member": "bare Ir(111)", "note": "1s of C in AlMe2Cl, bonded to 3 H and Al, and to Ir of the surface; its own record has a doubt; its sort is unchecked against measurements", "r²SCAN": 283.56, "RPBE": 283.64, "PBEsol": 283.65}], "agreement": {"margin": 0.1, "all methods": {"on_each_member's_sign": {"agree": 7, "disagree": 0}, "on_each_pair's_order": {"agree": 17, "disagree": 0, "too_close_to_tell": 4}}, "RPBE against r²SCAN": {"on_each_member's_sign": {"agree": 7, "disagree": 0}, "on_each_pair's_order": {"agree": 17, "disagree": 0, "too_close_to_tell": 4}, "mean_difference": 0.0614, "mean_absolute_difference_as_percent_of_the_mean_size": 0.0, "mean_absolute_difference_in_changes_between_members_as_percent_of_their_mean_size": 7.2}, "PBEsol against r²SCAN": {"on_each_member's_sign": {"agree": 7, "disagree": 0}, "on_each_pair's_order": {"agree": 17, "disagree": 0, "too_close_to_tell": 4}, "mean_difference": 0.0786, "mean_absolute_difference_as_percent_of_the_mean_size": 0.0, "mean_absolute_difference_in_changes_between_members_as_percent_of_their_mean_size": 7.2}}}, {"quantity": "shift from free AlMe2Cl's C bonded to 3 H and Al, in eV", "methods_and_checks": ["Plane-wave PAW DFT in VASP 6.6.1, as the difference of total energies with and without a core hole, corrected on a surface for the hole's periodic images. Each functional takes the same structure, which r²SCAN+rVV10 in our DFT code relaxed, mostly from a learned potential's proposal. Each element's binding energies are tied to one measured line, so the functionals' agreement on their size shows little, and it's their changes between members that test them. The runs have a frozen core, and on our test molecules r²SCAN's 2p shifts of Al, Si, P and S were on average 6 to 7% larger than all-electron PySCF's, by up to 0.6 eV, and some metals' were off by as large a share or more. A small shift whose initial- and final-state parts nearly cancel can be off by a larger one. A member with unlike atoms of an element gives the sort that its note names. Unless the quantity names an element, that atom can be of another element from one member to the next, as the one that binds comes first. Outside metals each face has its own zero, its vacuum level, so a change of binding energy between faces includes that of their potentials, and spectra wouldn't show it as it stands. Members can differ in their site and coverage, and their own records have the known errors."], "members": [{"member": "bare Al(111)", "note": "1s of C in AlMe2Cl, bonded to 3 H and Al; counted from free AlMe2Cl's C bonded to 3 H and Al; its sort is unchecked against measurements", "r²SCAN": -2.52, "RPBE": -2.55, "PBEsol": -2.49}, {"member": "bare Co(0001)", "note": "1s of C in AlMe2Cl, bonded to 3 H, and to 2 Co of the surface; counted from free AlMe2Cl's C bonded to 3 H and Al; its own record has a doubt; its sort is unchecked against measurements", "r²SCAN": -0.92, "RPBE": -1.05, "PBEsol": -0.8}, {"member": "bare Cu(111)", "note": "1s of C in AlMe2Cl, bonded to 3 H and Al; counted from free AlMe2Cl's C bonded to 3 H and Al; its sort is unchecked against measurements", "r²SCAN": -2.27, "RPBE": -2.39, "PBEsol": -2.22}, {"member": "bare Mo(110)", "note": "1s of C in AlMe2Cl, bonded to 3 H and Al; counted from free AlMe2Cl's C bonded to 3 H and Al; its sort is unchecked against measurements", "r²SCAN": -1.8, "RPBE": -1.92, "PBEsol": -1.71}, {"member": "bare Ru(0001)", "note": "1s of C in AlMe2Cl, bonded to 3 H and Al, and to Ru of the surface; counted from free AlMe2Cl's C bonded to 3 H and Al; its sort is unchecked against measurements", "r²SCAN": -1.46, "RPBE": -1.57, "PBEsol": -1.36}, {"member": "bare Rh(111)", "note": "1s of C in AlMe2Cl, bonded to 3 H and Al, and to Rh of the surface; counted from free AlMe2Cl's C bonded to 3 H and Al; its sort is unchecked against measurements", "r²SCAN": -1.09, "RPBE": -1.2, "PBEsol": -0.99}, {"member": "bare Ir(111)", "note": "1s of C in AlMe2Cl, bonded to 3 H and Al, and to Ir of the surface; counted from free AlMe2Cl's C bonded to 3 H and Al; its own record has a doubt; its sort is unchecked against measurements", "r²SCAN": -0.78, "RPBE": -0.89, "PBEsol": -0.7}], "agreement": {"margin": 0.1, "all methods": {"on_each_member's_sign": {"agree": 7, "disagree": 0}, "on_each_pair's_order": {"agree": 20, "disagree": 0, "too_close_to_tell": 1}}, "RPBE against r²SCAN": {"on_each_member's_sign": {"agree": 7, "disagree": 0}, "on_each_pair's_order": {"agree": 21, "disagree": 0}, "mean_difference": -0.104, "mean_absolute_difference_as_percent_of_the_mean_size": 6.7, "mean_absolute_difference_in_changes_between_members_as_percent_of_their_mean_size": 3.8}, "PBEsol against r²SCAN": {"on_each_member's_sign": {"agree": 7, "disagree": 0}, "on_each_pair's_order": {"agree": 20, "disagree": 0, "too_close_to_tell": 1}, "mean_difference": 0.0814, "mean_absolute_difference_as_percent_of_the_mean_size": 5.3, "mean_absolute_difference_in_changes_between_members_as_percent_of_their_mean_size": 4.5}}}, {"quantity": "shift from the substrate's own line, of a surface atom that the species has changed, in eV", "methods_and_checks": ["Plane-wave PAW DFT in VASP 6.6.1, as the difference of total energies with and without a core hole, corrected on a surface for the hole's periodic images. Each functional takes the same structure, which r²SCAN+rVV10 in our DFT code relaxed, mostly from a learned potential's proposal. Each element's binding energies are tied to one measured line, so the functionals' agreement on their size shows little, and it's their changes between members that test them. The runs have a frozen core, and on our test molecules r²SCAN's 2p shifts of Al, Si, P and S were on average 6 to 7% larger than all-electron PySCF's, by up to 0.6 eV, and some metals' were off by as large a share or more. A small shift whose initial- and final-state parts nearly cancel can be off by a larger one. A member with unlike atoms of an element gives the sort that its note names. Unless the quantity names an element, that atom can be of another element from one member to the next, as the one that binds comes first. Outside metals each face has its own zero, its vacuum level, so a change of binding energy between faces includes that of their potentials, and spectra wouldn't show it as it stands. Members can differ in their site and coverage, and their own records have the known errors."], "members": [{"member": "bare Al(111)", "note": "2p3/2 of surface Al bonded to 9 Al, and to Cl of the species; its sort is unchecked against measurements", "r²SCAN": 0.47, "RPBE": 0.49, "PBEsol": 0.48}, {"member": "bare Co(0001)", "note": "2p3/2 of surface Co bonded to 9 Co, and to C and Al of the species; its own record has a doubt; its sort is unchecked against measurements", "r²SCAN": -0.02, "RPBE": -0.01, "PBEsol": -0.03}, {"member": "bare Cu(111)", "note": "2p3/2 of surface Cu bonded to 9 Cu, and to Cl and Al of the species; its sort is unchecked against measurements", "r²SCAN": -0.11, "RPBE": -0.12, "PBEsol": -0.11}, {"member": "bare Mo(110)", "note": "3d5/2 of surface Mo bonded to 10 Mo, and to Cl and Al of the species; its sort is unchecked against measurements", "r²SCAN": -0.2, "RPBE": -0.2, "PBEsol": -0.2}, {"member": "bare Ru(0001)", "note": "3d5/2 of surface Ru bonded to 9 Ru, and to Al and C of the species; its sort is unchecked against measurements", "r²SCAN": -0.3, "RPBE": -0.29, "PBEsol": -0.27}, {"member": "bare Rh(111)", "note": "3d5/2 of surface Rh bonded to 9 Rh, and to C and Al of the species; its sort is unchecked against measurements", "r²SCAN": -0.01, "RPBE": -0.06, "PBEsol": -0.09}, {"member": "bare Ir(111)", "note": "4f7/2 of surface Ir bonded to 9 Ir, and to C and Al of the species; its own record has a doubt; its sort is unchecked against measurements", "r²SCAN": -0.26, "RPBE": -0.27, "PBEsol": -0.28}], "agreement": {"margin": 0.1, "all methods": {"on_each_member's_sign": {"agree": 5, "disagree": 0, "too_close_to_tell": 2}, "on_each_pair's_order": {"agree": 14, "disagree": 0, "too_close_to_tell": 7}}, "RPBE against r²SCAN": {"on_each_member's_sign": {"agree": 5, "disagree": 0, "too_close_to_tell": 2}, "on_each_pair's_order": {"agree": 14, "disagree": 0, "too_close_to_tell": 7}, "mean_difference": -0.00429, "mean_absolute_difference_as_percent_of_the_mean_size": 8.0, "mean_absolute_difference_in_changes_between_members_as_percent_of_their_mean_size": 9.0}, "PBEsol against r²SCAN": {"on_each_member's_sign": {"agree": 5, "disagree": 0, "too_close_to_tell": 2}, "on_each_pair's_order": {"agree": 14, "disagree": 0, "too_close_to_tell": 7}, "mean_difference": -0.01, "mean_absolute_difference_as_percent_of_the_mean_size": 10.9, "mean_absolute_difference_in_changes_between_members_as_percent_of_their_mean_size": 13.4}}}]}